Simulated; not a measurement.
{"formula": "GaNbS2", "space_group": "P-6m2", "property": "orbital make-up of the electronic states", "method": {"name": "r²SCAN, with Löwdin's projections of the states", "program": "our DFT code", "known_error": "In our tests on 61 crystals, our DFT code and VASP agreed within 0.05 eV on a centre and 1 point on a share nine times in ten, but another choice of orbitals often changes a share by 10 to 60% of itself, and typically moves a centre by 0.1 eV, or by 0.3 for an early metal's d and 0.7 for a metal's p."}, "notes": ["Our DFT code projects the states on free atoms' orbitals, made orthogonal by Löwdin's method, and our own script averages over energy, so counts and shares are approximate.", "A shell's centre is the mean energy of the middle 80% of its filled states, over all its element's atoms, and its marks are the means around their 10% and 90% points. Its count includes its share of the bonds, so a formally empty shell has one too.", "Energies are from the Fermi level, and states are counted down to −17 eV. A shell may have gaps between its marks, so its centre is a mean and needn't be a level. Weight in a distant band can pull a mark far out, and the centre too.", "Densities of states are of both spins, and are converged to about 5%, except beside narrow peaks and in dips. Those at the Fermi level are averaged over about 0.1 eV, so beside a steep edge they take in its tail.", "The rest of the states lies in shells that aren't named, such as most elements' outer s, or in no orbital, as between the atoms. Most metals' empty p shells aren't projected on, so their neighbours' counts and shares take in part of that weight."], "values": {"filled_shells": {"Ga 4s": {"electrons_per_atom": 1.7, "centre_eV": -4.76, "lower_mark_eV": -8.0, "upper_mark_eV": -2.0}, "Ga 4p": {"electrons_per_atom": 1.2, "centre_eV": null, "lower_mark_eV": null, "upper_mark_eV": -1.4}, "Nb 4d": {"electrons_per_atom": 4.2, "centre_eV": -3.36, "lower_mark_eV": null, "upper_mark_eV": -0.8}, "S 3p": {"electrons_per_atom": 4.4, "centre_eV": -4.35, "lower_mark_eV": -6.7, "upper_mark_eV": -2.4}}, "states_at_the_fermi_level_per_eV_per_atom": 0.11, "mean_states_per_eV_per_atom_in_ranges_from_the_fermi_level": {"−1.5 to 0 eV": 0.35, "−0.3 to 0 eV": 0.11, "0 to 0.3 eV": 0.14, "0 to 1.5 eV": 0.27}, "shares_at_the_fermi_level_percent": {"Nb 4d": 42, "Ga 4p": 33, "S 3p": 17, "Ga 4s": 4, "the rest": 5}, "states_at_the_fermi_level_per_eV_per_atom_of_its_element": {"Ga 4s": 0.017, "Ga 4p": 0.14, "Nb 4d": 0.18, "S 3p": 0.035}}, "structure": {"cell": {"a": 3.348, "c": 7.627}, "sites": [["Ga", "1a", 0, 0, 0], ["Nb", "1b", 0, 0, 0.5], ["S", "2h", "1/3", "2/3", 0.2934]], "relaxed_in": "r²SCAN", "starting_structure": "a calculated one from the Alexandria database"}, "ground_state": {"method": "r²SCAN", "program": "our DFT code", "energy_above_hull_meV_per_atom": 133, "magnetic_order": "none"}, "notes_on_the_results": {"notes": ["Part of Ga 4p lies far down, among the s bands, which pull its lower mark down to −14.2 eV, and can pull its centre too, which comes out at −6.06 eV, so neither is given as a value.", "Part of Nb 4d lies far down, among the s bands, which pull its lower mark down to −9.4 eV, so that isn't given as a value.", "Within 1.5 eV of the Fermi level the density of states, per eV and atom and averaged over about 0.1 eV, is highest (0.85) at −1.15 eV. It stays above half of that from −1.33 to −0.83 eV. Within 1.5 eV of the Fermi level it is lowest (0.097) at −0.35 eV."]}, "run_times": {"this_property": ["Our DFT code, r²SCAN single point with density of states (4 atoms, 720 k-points, 4,761-point k-mesh for the density of states): 21 s on 4 vCPUs (AMD EPYC)."]}}